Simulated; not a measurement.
{"subject": "A step of wet etching: the Si–N bond of Si(NH₂)₃–N(CH₃)₂, attacked in water by F⁻, with 3 further water molecules", "context": "The cluster is a free molecule that stands for one site of SiCN, with no lattice to hold it. The etchant is met in ammonium fluoride and buffered HF. Clusters and etchants are crossed systematically, so this needn't be a workable etch, and one step's rate isn't a film's etch rate.", "cluster_smiles": "C[N:2](C)[Si:1](N)(N)N", "etchant_smiles": "[F-:3]", "numbered_atoms": "1 is the centre, 2 leaves it, and 3 or an atom like it attacks. Protons on N, O, S and halogens are free to move, so the names are of the starting forms.", "total_charge": -1, "method": {"search": "A learned potential (OrbMol-v2), with a correction for the solvent that we fitted to DFT, searched at random for the complexes, intermediates and saddles, with protons passing directly or by way of the other molecules. It kept only paths on which the named etchant breaks the named bond, though a water may bind the centre too, and which leave the cluster's other bonds whole. So an attack by another of the molecules, on another bond or on a capping group may be faster. Most of that search ran on a quicker network that we taught to copy the potential, which then refined the lowest. All structures are closed shells, so no path by way of radicals, or of the solid's own electrons and holes, was searched.", "structures_and_vibrations": "B3LYP-D4 in PySCF, in a C-PCM continuum of water with SMD's radii (but at least 2 Å for metals), then converged the lowest candidates, followed each saddle downhill to both its ends by relaxations in short steps, and gave the vibrations, by differences of its forces. Its basis is def2-SVP on H to F, and def2-TZVP on heavier atoms without the main groups' f functions, with diffuse functions on N, chalcogens and halogens. Every structure, vibration and energy here is from DFT or beyond. ", "energies": "Final energies are single points by PySCF, in the def2-TZVPD basis with density fitting, in SMD's continuum of water at 25 °C, with SMD18's radii for Br and I and at least 2 Å for each metal. Elements past Kr have def2's scalar-relativistic core potentials, and there is no other relativity, no spin–orbit coupling and no counterpoise correction. The second continuum is C-PCM, with 1.2 times the van der Waals radii (1.32 Å for H, and at least 2.4 Å for metals) and no surface tensions. The values in a vacuum are on the same structures. There most ions with two or more negative charges don't bind their last electrons, which only the basis holds in. CCSD(T) is a composite estimate of its basis limit in a vacuum, with ωB97M-V's solvation energy added: Hartree–Fock in quadruple zeta, MP2's correlation extrapolated from triple and quadruple zeta (both by PySCF), and Psi4's DLPNO-CCSD(T) less its local MP2 in triple zeta, with its normal cut-offs, but for a tight one on pairs and looser ones on triples. The bases are jun-cc-pV(n+d)Z for H, B to F and Al to Cl, cc-pwCVnZ for the d block, and aug-cc-pwCVnZ less its highest diffuse shell for the heavier p block, with core potentials from Cu on. The d block's outer cores and the heavier p block's d shells are correlated, and other cores are frozen. On 14 small reactions of ours, the local approximation was 0.014 eV (0.6% of their mean size) from canonical CCSD(T) on average, and at most 0.04 eV (3%), and bound every complex a little too weakly.", "charges_and_bond_orders": "Charges, Wiberg's bond orders (both in intrinsic atomic orbitals) and frontier levels are ωB97M-V's in SMD. Atoms are numbered by their lines in that point's own structure, and angles are in degrees.", "free_energies": "A free energy adds to each method's energy the zero-point and thermal terms of a rigid rotor and harmonic oscillator, with Grimme's free-rotor entropy for soft modes, at 1 mol/L. Each state is the lowest arrangement that was found for it, with no symmetry number or entropy of conformers, so values are for one bond. Changes of conformer and of hydrogen bonds, the moves of protons away from an intermediate's centre or within the reactants' and products' complexes, and a metal's uptake of water are all taken to be fast.", "barriers_and_rates": "The barrier is the largest rise in free energy along the path, from the separate reactants, their complex, or any intermediate that is reached before that rise's top. B3LYP-D4, with estimated thermal terms, judges which minima off the path are so reached. But where such a minimum seemed deep enough to raise the barrier, and its way in lay within about 30 kJ/mol of that top, ωB97M-V at 25 °C settles it for all methods. Every method's barrier is along the path that is lowest by ωB97M-V, which needn't be its own lowest. Rates are Eyring's, with no tunnelling or recrossing. The continuum is that of pure water at 25 °C at every temperature, which is a rough stand-in for a hot or concentrated bath, and its own entropy is counted in the energy. Bringing molecules together costs a gas's entropy here, so a barrier from the separate reactants probably grows too fast with temperature, by roughly 15 kJ/mol in 100 K, and these rates give no reliable activation energy."}, "known_errors": "These calculations missed their check against measurements, in every method. On 31 measured rates of molecules in water, ωB97M-V's barriers are 13 kJ/mol (17%) off on average, which is over a hundredfold in rate. It orders 49 of 53 clearly different pairs of molecules' rates rightly, but its differences are about as far off as the measured ones are large. Against 19 etch rates of Si, Ge and their compounds, each taken as one site's barrier, it's 27 kJ/mol (30%) off, and orders only 16 of 21 clear pairs rightly, so it doesn't predict selectivities. Its 22 activation energies are 30 kJ/mol (51%) too low on average. No molecule tested an oxidation, fluoride's attack on Si, or any bond of Si or Ge but Si–O, and nothing tested HfO₂, ZrO₂, a low-k film or any III–V compound but AlN. For Si–N bonds, ωB97M-V's barriers are 38 kJ/mol (40%) too low on average against six etch rates of silicon nitride, and they wrongly make it faster than silica in dilute HF. In our own tests, three new searches in place of the one, with an earlier and less thorough way of following them up, moved 102 barriers by 4 kJ/mol (6%) on average, 13 of them by over 10, and by at most 26. Converging and vibrating the structures again in a triple-zeta basis on every atom moved 21 smaller cases' barriers by 1.2 kJ/mol (1.4%) on average, and by at most 4. The forces leave out the grid's response. Adding it, on a finer grid, moved 34 structures' free energies by 0.3 kJ/mol on average (0.4% of a typical barrier), and by at most 3.", "separate_reactants": {"about": "The zero of every level is the cluster alone at 1 mol/L, and the etchant together with its waters at 1 mol/L, each in the continuum.", "cluster": {"centre": "Si4", "centre's_charge": 1.71, "centre's_neighbours": [{"atoms": "Si4–N2", "group": "N(C)(C), which leaves", "length_ang": 1.728, "bond_order": 0.76, "charge": -0.7, "hydrogen_bonds_accepted": 0}, {"atoms": "Si4–N5", "group": "NH₂", "length_ang": 1.725, "bond_order": 0.8, "charge": -1.05, "hydrogen_bonds_accepted": 0, "angle_from_the_leaving_atom": 105}, {"atoms": "Si4–N6", "group": "NH₂", "length_ang": 1.725, "bond_order": 0.8, "charge": -1.05, "hydrogen_bonds_accepted": 0, "angle_from_the_leaving_atom": 105}, {"atoms": "Si4–N7", "group": "NH₂", "length_ang": 1.729, "bond_order": 0.79, "charge": -1.06, "hydrogen_bonds_accepted": 0, "angle_from_the_leaving_atom": 121}], "highest_filled_eV": -8.281, "lowest_empty_eV": 0.915}, "etchant_with_its_waters": {"molecules": "F⁻ + 3 H₂O", "highest_filled_eV": -11.043, "imaginary_modes_counted_as_real_per_cm": ["44i"]}}, "mechanism": "associative: the centre takes a new group, and the bond breaks afterwards", "lowest_path_found": [{"point": "the reactants' complex", "molecules": "SiC₂H₁₂N₄ + F⁻ + 3 H₂O", "free_energy_at_25_C_kJ_per_mol": {"ωB97M-V": 29.7, "PBE0-D3(BJ)": 25.5, "r²SCAN-D4": 21.1, "LC-ωPBE-D3(BJ)": 32.0, "ωB97M-V in C-PCM": 38.9}, "energy_without_thermal_terms_by_ωB97M-V_kJ_per_mol": -47.9, "centre": "Si4", "centre's_charge": 1.74, "centre's_neighbours": [{"atoms": "Si4–N2", "group": "N(C)(C), which leaves", "length_ang": 1.743, "bond_order": 0.72, "charge": -0.69, "hydrogen_bonds_accepted": 1}, {"atoms": "Si4–N5", "group": "NH₂", "length_ang": 1.724, "bond_order": 0.8, "charge": -1.02, "hydrogen_bonds_accepted": 1, "angle_from_the_leaving_atom": 112}, {"atoms": "Si4–N6", "group": "NH₂", "length_ang": 1.721, "bond_order": 0.82, "charge": -1.05, "hydrogen_bonds_accepted": 0, "angle_from_the_leaving_atom": 108}, {"atoms": "Si4–N7", "group": "NH₂", "length_ang": 1.737, "bond_order": 0.77, "charge": -1.02, "hydrogen_bonds_accepted": 1, "angle_from_the_leaving_atom": 105}]}, {"point": "saddle 1", "what": "Between the two ends of its descents, Si4–F8 forms.", "unstable_mode_per_cm": "140i", "that_mode_mostly_changes": ["Si4–F8"], "free_energy_at_25_C_kJ_per_mol": {"ωB97M-V": 70.9, "PBE0-D3(BJ)": 74.3, "r²SCAN-D4": 64.7, "LC-ωPBE-D3(BJ)": 77.1, "ωB97M-V in C-PCM": 76.8}, "energy_without_thermal_terms_by_ωB97M-V_kJ_per_mol": -6.3, "centre": "Si4", "centre's_charge": 1.7, "centre's_neighbours": [{"atoms": "Si4–N2", "group": "N(C)(C), which leaves", "length_ang": 1.789, "bond_order": 0.66, "charge": -0.67, "hydrogen_bonds_accepted": 1}, {"atoms": "Si4–N5", "group": "NH₂", "length_ang": 1.75, "bond_order": 0.75, "charge": -1.01, "hydrogen_bonds_accepted": 1, "angle_from_the_leaving_atom": 100}, {"atoms": "Si4–N6", "group": "NH₂", "length_ang": 1.748, "bond_order": 0.75, "charge": -1.01, "hydrogen_bonds_accepted": 1, "angle_from_the_leaving_atom": 102}, {"atoms": "Si4–N7", "group": "NH₂", "length_ang": 1.728, "bond_order": 0.81, "charge": -1.04, "hydrogen_bonds_accepted": 0, "angle_from_the_leaving_atom": 101}, {"atoms": "Si4–F8", "group": "F", "length_ang": 2.383, "bond_order": 0.16, "charge": -0.76, "hydrogen_bonds_accepted": 1, "angle_from_the_leaving_atom": 179}]}, {"point": "intermediate 1", "what": "an adduct", "molecules": "SiC₂H₁₂N₄F⁻ + 3 H₂O", "free_energy_at_25_C_kJ_per_mol": {"ωB97M-V": 55.9, "PBE0-D3(BJ)": 55.3, "r²SCAN-D4": 44.5, "LC-ωPBE-D3(BJ)": 62.0, "ωB97M-V in C-PCM": 60.0}, "energy_without_thermal_terms_by_ωB97M-V_kJ_per_mol": -29.2, "centre": "Si4", "centre's_charge": 1.72, "centre's_neighbours": [{"atoms": "Si4–N2", "group": "N(C)(C), which leaves", "length_ang": 1.889, "bond_order": 0.55, "charge": -0.66, "hydrogen_bonds_accepted": 1}, {"atoms": "Si4–N5", "group": "NH₂", "length_ang": 1.771, "bond_order": 0.71, "charge": -1.01, "hydrogen_bonds_accepted": 1, "angle_from_the_leaving_atom": 93}, {"atoms": "Si4–N6", "group": "NH₂", "length_ang": 1.767, "bond_order": 0.73, "charge": -1.01, "hydrogen_bonds_accepted": 1, "angle_from_the_leaving_atom": 94}, {"atoms": "Si4–N7", "group": "NH₂", "length_ang": 1.767, "bond_order": 0.73, "charge": -0.99, "hydrogen_bonds_accepted": 1, "angle_from_the_leaving_atom": 94}, {"atoms": "Si4–F8", "group": "F", "length_ang": 1.804, "bond_order": 0.41, "charge": -0.7, "hydrogen_bonds_accepted": 0, "angle_from_the_leaving_atom": 179}]}, {"point": "saddle 2", "what": "Between the two ends of its descents, H25 moves from O10 to N2.", "unstable_mode_per_cm": "969i", "that_mode_mostly_changes": ["N2–H25", "O10–H25"], "free_energy_at_25_C_kJ_per_mol": {"ωB97M-V": 52.3, "PBE0-D3(BJ)": 49.0, "r²SCAN-D4": 35.4, "LC-ωPBE-D3(BJ)": 54.8, "ωB97M-V in C-PCM": 58.7}, "energy_without_thermal_terms_by_ωB97M-V_kJ_per_mol": -19.8, "note": "By ωB97M-V, with the thermal terms, it lies under a neighbouring minimum, and so is no barrier from that side.", "centre": "Si4", "centre's_charge": 1.73, "centre's_neighbours": [{"atoms": "Si4–N2", "group": "N(C)(C), which leaves", "length_ang": 1.936, "bond_order": 0.5, "charge": -0.6, "hydrogen_bonds_accepted": 1}, {"atoms": "Si4–N5", "group": "NH₂", "length_ang": 1.737, "bond_order": 0.79, "charge": -1.03, "hydrogen_bonds_accepted": 0, "angle_from_the_leaving_atom": 92}, {"atoms": "Si4–N6", "group": "NH₂", "length_ang": 1.775, "bond_order": 0.69, "charge": -0.99, "hydrogen_bonds_accepted": 1, "angle_from_the_leaving_atom": 91}, {"atoms": "Si4–N7", "group": "NH₂", "length_ang": 1.766, "bond_order": 0.72, "charge": -1.0, "hydrogen_bonds_accepted": 1, "angle_from_the_leaving_atom": 93}, {"atoms": "Si4–F8", "group": "F", "length_ang": 1.781, "bond_order": 0.43, "charge": -0.69, "hydrogen_bonds_accepted": 0, "angle_from_the_leaving_atom": 178}], "other_changing_bonds": [{"atoms": "N2–H25", "length_ang": 1.345, "bond_order": 0.38}, {"atoms": "O10–H25", "length_ang": 1.184, "bond_order": 0.47}]}, {"point": "intermediate 2", "what": "an adduct", "molecules": "SiC₂H₁₃N₄F + OH⁻ + 2 H₂O", "free_energy_at_25_C_kJ_per_mol": {"ωB97M-V": 33.2, "PBE0-D3(BJ)": 36.5, "r²SCAN-D4": 24.1, "LC-ωPBE-D3(BJ)": 38.6, "ωB97M-V in C-PCM": 42.4}, "energy_without_thermal_terms_by_ωB97M-V_kJ_per_mol": -48.0, "centre": "Si4", "centre's_charge": 1.75, "centre's_neighbours": [{"atoms": "Si4–N2", "group": "NH(C)(C), which leaves", "length_ang": 2.065, "bond_order": 0.39, "charge": -0.49, "hydrogen_bonds_accepted": 0}, {"atoms": "Si4–N5", "group": "NH₂", "length_ang": 1.736, "bond_order": 0.78, "charge": -1.04, "hydrogen_bonds_accepted": 0, "angle_from_the_leaving_atom": 90}, {"atoms": "Si4–N6", "group": "NH₂", "length_ang": 1.734, "bond_order": 0.78, "charge": -1.05, "hydrogen_bonds_accepted": 0, "angle_from_the_leaving_atom": 87}, {"atoms": "Si4–N7", "group": "NH₂", "length_ang": 1.765, "bond_order": 0.71, "charge": -1.02, "hydrogen_bonds_accepted": 1, "angle_from_the_leaving_atom": 90}, {"atoms": "Si4–F8", "group": "F", "length_ang": 1.738, "bond_order": 0.47, "charge": -0.67, "hydrogen_bonds_accepted": 0, "angle_from_the_leaving_atom": 177}]}, {"point": "saddle 3", "what": "Between the two ends of its descents, Si4–N2 breaks.", "unstable_mode_per_cm": "117i", "that_mode_mostly_changes": ["N2–Si4"], "free_energy_at_25_C_kJ_per_mol": {"ωB97M-V": 50.2, "PBE0-D3(BJ)": 54.0, "r²SCAN-D4": 42.6, "LC-ωPBE-D3(BJ)": 60.6, "ωB97M-V in C-PCM": 58.0}, "energy_without_thermal_terms_by_ωB97M-V_kJ_per_mol": -16.9, "centre": "Si4", "centre's_charge": 1.82, "centre's_neighbours": [{"atoms": "Si4–N2", "group": "NH(C)(C), which leaves", "length_ang": 2.907, "bond_order": 0.07, "charge": -0.52, "hydrogen_bonds_accepted": 0}, {"atoms": "Si4–N5", "group": "NH₂", "length_ang": 1.709, "bond_order": 0.83, "charge": -1.05, "hydrogen_bonds_accepted": 0, "angle_from_the_leaving_atom": 78}, {"atoms": "Si4–N6", "group": "NH₂", "length_ang": 1.691, "bond_order": 0.85, "charge": -1.06, "hydrogen_bonds_accepted": 0, "angle_from_the_leaving_atom": 82}, {"atoms": "Si4–N7", "group": "NH₂", "length_ang": 1.728, "bond_order": 0.77, "charge": -1.02, "hydrogen_bonds_accepted": 1, "angle_from_the_leaving_atom": 78}, {"atoms": "Si4–F8", "group": "F", "length_ang": 1.665, "bond_order": 0.55, "charge": -0.61, "hydrogen_bonds_accepted": 1, "angle_from_the_leaving_atom": 172}]}, {"point": "the products' complex", "molecules": "SiH₇N₃OF⁻ + C₂H₇N + 2 H₂O", "free_energy_at_25_C_kJ_per_mol": {"ωB97M-V": -6.2, "PBE0-D3(BJ)": -4.3, "r²SCAN-D4": -20.0, "LC-ωPBE-D3(BJ)": 1.9, "ωB97M-V in C-PCM": 2.0}, "energy_without_thermal_terms_by_ωB97M-V_kJ_per_mol": -85.5, "centre": "Si4", "centre's_charge": 1.77, "centre's_neighbours": [{"atoms": "Si4–N2", "group": "NH(C)(C), which leaves", "length_ang": 4.002, "bond_order": 0, "charge": -0.51, "hydrogen_bonds_accepted": 1}, {"atoms": "Si4–N5", "group": "NH₂", "length_ang": 1.751, "bond_order": 0.75, "charge": -1.06, "hydrogen_bonds_accepted": 0}, {"atoms": "Si4–N6", "group": "NH₂", "length_ang": 1.759, "bond_order": 0.72, "charge": -1.04, "hydrogen_bonds_accepted": 1}, {"atoms": "Si4–N7", "group": "NH₃", "length_ang": 2.129, "bond_order": 0.32, "charge": -0.77, "hydrogen_bonds_accepted": 0}, {"atoms": "Si4–F8", "group": "F", "length_ang": 1.742, "bond_order": 0.46, "charge": -0.67, "hydrogen_bonds_accepted": 0}, {"atoms": "Si4–O10", "group": "O", "length_ang": 1.619, "bond_order": 0.89, "charge": -1.11, "hydrogen_bonds_accepted": 2}]}], "barrier": {"at_25_C_kJ_per_mol": {"ωB97M-V": 70.9, "PBE0-D3(BJ)": 74.3, "r²SCAN-D4": 64.7, "LC-ωPBE-D3(BJ)": 77.1, "ωB97M-V in C-PCM": 76.8}, "range_over_the_methods_kJ_per_mol": 12.4, "that_range_as_percent_of_ωB97M-V's_barrier": 17, "by_ωB97M-V_it_runs": "from the separate reactants to saddle 1", "its_parts_by_ωB97M-V_kJ_per_mol": {"energy_in_a_vacuum": -38.7, "the_continuum": 32.4, "zero_point_energy": 15.6, "thermal_enthalpy": -6.0, "minus_T_times_entropy": 67.7}, "the_same_rise_by_the_structures'_B3LYP-D4_kJ_per_mol": 79.4}, "rates": [{"celsius": 25, "barrier_by_ωB97M-V_kJ_per_mol": 70.9, "log10_of_the_rate_per_second_with_1_mol_per_L_of_etchant": {"ωB97M-V": 0.4, "PBE0-D3(BJ)": -0.2, "r²SCAN-D4": 1.5, "LC-ωPBE-D3(BJ)": -0.7, "ωB97M-V in C-PCM": -0.7}, "log10_of_the_dilute_rate_constant_from_the_separate_reactants_by_ωB97M-V_L_per_mol_s": 0.4}, {"celsius": 80, "barrier_by_ωB97M-V_kJ_per_mol": 83.0, "log10_of_the_rate_per_second_with_1_mol_per_L_of_etchant": {"ωB97M-V": 0.6, "PBE0-D3(BJ)": 0.1, "r²SCAN-D4": 1.5, "LC-ωPBE-D3(BJ)": -0.3, "ωB97M-V in C-PCM": -0.3}}], "net_reaction": {"about": "That bond's reaction with the neutral reagent, between separate molecules in the continuum with no explicit water, each at 1 mol/L but for water, which is pure. Against eight measured equilibria, ωB97M-V's net reactions are 28 kJ/mol (109%) too favourable for the four in which HF replaces a borate's OH, and 6 (47%) off on average for the rest. Against the NBS tables (Wagman et al., J. Phys. Chem. Ref. Data 11, Suppl. 2, 1982), ωB97M-V in SMD hydrates a lone HF 14 kJ/mol (43%) too weakly, and a water 4 kJ/mol (16%) too strongly, which by itself makes the side with HF too high.", "smiles": "CN(C)[Si](N)(N)N + F >> CNC + N[Si](N)(N)F", "free_energy_at_25_C_kJ_per_mol": {"ωB97M-V": -114.5, "PBE0-D3(BJ)": -110.3, "r²SCAN-D4": -118.9, "LC-ωPBE-D3(BJ)": -110.7, "CCSD(T)": -112.0, "ωB97M-V in C-PCM": -104.2}, "energy_without_thermal_terms_by_ωB97M-V_kJ_per_mol": -106.5}, "other_saddles_or_held_points": {"about": "These are the structures' own B3LYP-D4 energies, with no thermal terms, above the reactants' complex. None is on the paths above.", "list": [{"between": ["the reactants' complex", "intermediate 2"], "is_a_saddle": true, "energy_kJ_per_mol": 70.2, "changing_bonds_ang": ["Si–F 2.37"]}]}, "starts_in_the_search": 9791, "series": ["Si(NH₂)₃ bound to N, in which what changes is the group that leaves", "Si(NH₂)₃–N(CH₃)₂ with each etchant"], "structures_ang": {"the separate cluster": ["C -1.256 0.405 1.543", "N -0.023 0.363 0.769", "C 1.153 0.417 1.625", "Si 0.029 -0.207 -0.862", "N -1.438 0.352 -1.575", "N 1.564 0.300 -1.463", "N 0.012 -1.897 -1.226", "H -2.136 0.360 0.888", "H -1.323 -0.439 2.261", "H -1.317 1.338 2.135", "H 2.076 0.389 1.033", "H 1.160 1.347 2.225", "H 1.183 -0.430 2.341", "H -1.742 1.312 -1.429", "H -1.671 0.048 -2.518", "H 1.890 1.249 -1.295", "H 1.852 -0.014 -2.387", "H 0.826 -2.462 -0.997", "H -0.840 -2.430 -1.067"], "the reactants' complex": ["C -0.130 -1.278 -2.199", "N -0.360 -0.927 -0.793", "C -1.456 -1.717 -0.224", "Si 1.045 -0.655 0.202", "N 0.616 -0.267 1.826", "N 1.962 -2.110 0.250", "N 1.811 0.759 -0.456", "F -1.651 3.095 0.769", "O -1.991 0.986 2.280", "O -1.624 1.574 -1.379", "O 0.972 3.146 0.947", "H 0.134 -2.346 -2.325", "H -1.043 -1.088 -2.790", "H 0.681 -0.673 -2.629", "H -1.255 -2.805 -0.272", "H -1.625 -1.443 0.826", "H -2.389 -1.523 -0.780", "H 1.006 0.590 2.216", "H 0.636 -1.007 2.526", "H 2.758 -2.194 0.881", "H 2.145 -2.618 -0.614", "H 2.826 0.809 -0.368", "H 1.560 1.023 -1.409", "H -1.896 1.806 1.724", "H -1.163 0.487 2.097", "H -1.643 2.155 -0.575", "H -1.158 0.751 -1.091", "H 1.253 2.328 0.470", "H -0.020 3.141 0.885"], "saddle 1": ["C 1.146 0.823 -1.687", "N 1.218 -0.246 -0.688", "C 2.580 -0.344 -0.158", "Si -0.119 -0.371 0.495", "N -1.500 -0.289 -0.576", "N 0.071 1.100 1.420", "N 0.283 -1.858 1.279", "F -1.913 -0.558 2.051", "O 1.046 -2.490 -2.271", "O -3.477 1.473 1.909", "O -1.769 2.519 -0.218", "H 1.874 0.633 -2.496", "H 1.380 1.818 -1.260", "H 0.148 0.876 -2.140", "H 2.666 -1.170 0.558", "H 2.903 0.586 0.353", "H 3.295 -0.528 -0.980", "H -2.352 -0.661 -0.161", "H -1.861 1.613 -0.605", "H -1.363 -0.712 -1.493", "H -0.366 1.102 2.339", "H 0.734 -2.582 0.723", "H -0.441 -2.252 1.872", "H 0.685 -3.197 -1.718", "H 1.031 1.435 1.500", "H -1.045 2.316 0.427", "H -2.883 0.666 1.990", "H -3.047 1.984 1.196", "H 1.076 -1.686 -1.661"], "intermediate 1": ["C 0.855 0.619 -1.684", "N 0.787 -0.183 -0.458", "C 2.157 -0.512 -0.066", "Si -0.382 0.443 0.888", "N -1.761 0.493 -0.222", "N 0.509 1.952 1.113", "N -0.178 -0.996 1.893", "F -1.516 1.047 2.154", "O -0.132 -2.480 -1.460", "O -1.341 3.268 -0.658", "O -1.783 -2.997 0.740", "H 1.385 0.060 -2.479", "H 1.406 1.571 -1.541", "H -0.144 0.866 -2.061", "H 2.193 -1.174 0.809", "H 2.764 0.387 0.176", "H 2.678 -1.033 -0.889", "H -2.666 0.406 0.234", "H -1.324 -2.949 -0.128", "H -1.736 -0.135 -1.022", "H 0.411 2.426 2.007", "H 0.677 -1.541 1.816", "H -0.398 -0.871 2.879", "H -0.556 -2.228 -2.293", "H 1.480 1.991 0.810", "H -1.306 -2.279 1.242", "H -0.577 3.094 -0.054", "H -1.694 2.342 -0.701", "H 0.192 -1.585 -1.043"], "saddle 2": ["C -1.669 0.325 -1.512", "N -0.881 -0.118 -0.354", "C -1.781 -0.188 0.811", "Si 0.792 0.798 -0.021", "N -0.016 2.275 0.410", "N 1.208 -0.369 1.249", "N 1.411 0.447 -1.638", "F 2.338 1.609 0.332", "O 0.528 0.687 3.703", "O -0.478 -2.564 -0.847", "O 2.112 -2.289 -1.629", "H -2.562 -0.313 -1.627", "H -1.096 0.250 -2.446", "H -2.019 1.369 -1.409", "H -2.255 0.785 1.029", "H -1.239 -0.510 1.708", "H -2.590 -0.915 0.620", "H 0.506 3.140 0.504", "H -0.995 2.448 0.208", "H 0.796 -1.297 1.168", "H 2.213 -0.480 1.373", "H -0.637 -3.027 -0.011", "H 0.759 0.355 -2.412", "H 0.023 1.489 3.504", "H -0.622 -1.414 -0.606", "H 1.203 -2.547 -1.325", "H 0.754 0.306 2.797", "H 2.179 1.046 -1.934", "H 2.018 -1.298 -1.644"], "intermediate 2": ["C -1.084 -1.617 0.380", "N 0.063 -0.782 -0.050", "C 1.101 -1.647 -0.652", "Si 0.669 0.578 1.380", "N 0.861 -0.722 2.514", "N -0.856 1.372 1.157", "N 2.012 1.076 0.348", "F 1.105 1.742 2.596", "O 0.947 2.335 -1.963", "O -3.398 0.673 -1.271", "O -1.022 0.596 -2.276", "H -0.744 -2.403 1.067", "H -1.830 -0.998 0.892", "H -1.548 -2.096 -0.496", "H 1.643 -2.202 0.127", "H 1.813 -1.044 -1.230", "H 0.637 -2.370 -1.341", "H 0.967 -1.690 2.230", "H 1.395 -0.538 3.359", "H -0.974 2.299 1.553", "H -1.443 1.250 0.338", "H -3.377 0.064 -0.520", "H 2.666 1.695 0.825", "H 0.196 1.690 -2.145", "H -2.461 0.613 -1.683", "H -0.953 0.013 -3.045", "H 1.356 1.962 -1.139", "H 2.560 0.353 -0.112", "H -0.301 -0.200 -0.844"], "saddle 3": ["C -2.824 -0.823 -1.492", "N -2.085 0.060 -0.598", "C -1.692 1.314 -1.227", "Si 0.198 -1.058 0.812", "N -1.091 -2.028 1.376", "N 0.203 0.476 1.523", "N 0.742 -1.066 -0.828", "F 1.491 -1.870 1.478", "O 3.702 0.024 2.067", "O 2.650 2.193 1.057", "O 2.425 1.224 -1.381", "H -3.159 -1.720 -0.949", "H -2.167 -1.152 -2.316", "H -3.715 -0.343 -1.947", "H -1.167 1.948 -0.499", "H -1.000 1.112 -2.062", "H -2.551 1.884 -1.638", "H -1.993 -2.016 0.911", "H -0.875 -2.960 1.725", "H 0.895 1.197 1.311", "H -0.600 0.827 2.035", "H 0.036 -0.870 -1.535", "H 1.277 -1.888 -1.111", "H 3.014 -0.646 1.930", "H 3.307 0.885 1.686", "H 2.535 1.639 -0.464", "H 3.227 2.967 1.120", "H 1.868 0.428 -1.208", "H -2.653 0.262 0.225"], "the products' complex": ["C -1.941 -2.347 -0.595", "N -1.393 -1.375 0.342", "C -1.447 -1.808 1.733", "Si 1.602 1.162 -0.437", "N 2.923 2.208 0.038", "N 1.597 -0.518 0.086", "N 0.796 1.578 1.489", "F 2.424 0.728 -1.910", "O -0.524 0.567 -3.256", "O 0.259 1.763 -1.110", "O -2.120 1.262 -0.062", "H -3.019 -2.489 -0.409", "H -1.455 -3.342 -0.523", "H -1.820 -1.978 -1.626", "H -0.965 -1.055 2.376", "H -2.496 -1.913 2.059", "H -0.944 -2.782 1.905", "H 3.545 2.528 -0.700", "H 2.777 2.953 0.714", "H 2.216 -1.142 -0.426", "H 1.654 -0.736 1.078", "H 1.410 1.365 2.279", "H 0.546 2.567 1.560", "H -1.225 1.518 -0.446", "H -0.413 -1.172 0.099", "H -0.178 1.036 -2.409", "H -1.981 0.285 0.116", "H 0.242 0.081 -3.592", "H -0.071 1.055 1.627"]}, "run_times": ["search by a learned potential (OrbMol-v2) plus a model of solvation (29 atoms): 804 s on 32 vCPUs (AMD EPYC).", "convergence of saddles, with the descents to their ends, by B3LYP-D4 in C-PCM water, in PySCF, 4 runs (29 atoms): 550 to 783 s each on 8 vCPUs (AMD EPYC, Intel Xeon).", "relaxation of the lowest candidates by B3LYP-D4 in C-PCM water, in PySCF, 4 runs (29 atoms): 461 to 552 s each on 8 vCPUs (AMD EPYC).", "vibrations by B3LYP-D4 in C-PCM water, in PySCF, 8 runs (19 to 29 atoms): 210 to 1,464 s each on 16 vCPUs (AMD EPYC, Intel Xeon).", "def2-TZVPD single points in PySCF, in four functionals in SMD water, and in ωB97M-V also in C-PCM and a vacuum, 13 runs (2 to 29 atoms): 11 to 1,436 s each on 4 vCPUs (AMD EPYC, Intel Xeon).", "search by a learned potential (OrbMol-v2) plus a model of solvation, 3 runs (10 to 19 atoms): 122 to 267 s each on 16 vCPUs (AMD EPYC, Intel Xeon).", "relaxation of the lowest candidates by B3LYP-D4 in C-PCM water, in PySCF, 5 runs (2 to 19 atoms): 12 to 256 s each on 4 vCPUs (AMD EPYC, Intel Xeon).", "vibrations by B3LYP-D4 in C-PCM water, in PySCF, 4 runs (2 to 11 atoms): 7 to 154 s each on 4 vCPUs (AMD EPYC, Intel Xeon).", "search by a learned potential (OrbMol-v2) plus a model of solvation, 2 runs (2 to 10 atoms): 11 to 20 s each on 4 vCPUs (AMD EPYC)."]}